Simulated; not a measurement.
{"formula": "RhSeBr", "space_group": "C2/m", "property": "spin–orbit splittings at the band edges", "method": {"name": "r²SCAN with spin–orbit coupling", "program": "dft", "known_error": "In our tests on 11 semiconductors with no atom heavier than tellurium, r²SCAN's split-off energies were typically 5% under the measured ones (in Carrier and Wei, arXiv:cond-mat/0403409), while its gaps are usually too narrow, and its spin splittings have had only one test against measurement (Sakano et al., arXiv:1205.3005)."}, "notes": ["The bands, and so the gap, were made self-consistent with spin–orbit coupling, with no atom moved.", "The crystal has an inversion, which with time reversal keeps every level twofold, so no band's spins are split.", "Coordinates of k are in the reciprocal axes of the conventional cell."], "caution": "The crystal's structure or ground state is in some doubt; see the notes after the results.", "structure": {"cell": {"a": 13.191, "b": 3.562, "c": 6.516, "beta": 118.03}, "sites": [["Rh", "4i", 0.2484, 0, 0.2381], ["Se", "4i", 0.3576, 0, 0.0264], ["Br", "4i", 0.1234, 0, 0.4516]], "relaxed_in": "r²SCAN+rVV10", "starting_structure": "a calculated one, made by putting other elements into a structure from the Materials Project or the Crystallography Open Database and relaxing it with the learned potential PET-OMat"}, "values": {"r²SCAN_gap_without_the_coupling_eV": 0.91, "r²SCAN_gap_with_the_coupling_eV": 0.89, "valence_top_at": "near k = (1.01, 0, −0.39)", "conduction_bottom_at": "zone-boundary point k = (1, 0, −0.5)", "valence_spin_splitting_meV": 0, "valence_spin_splitting_coefficient_α_eV_Å": 0, "conduction_spin_splitting_meV": 0, "conduction_spin_splitting_coefficient_α_eV_Å": 0}, "ground_state": {"method": "r²SCAN+rVV10", "program": "dft", "energy_above_hull_meV_per_atom": 0, "magnetic_order": "none"}, "notes_on_the_results": {"notes": ["Without the coupling, neither edge is a threefold level that lies clear of the other bands, so no split-off energy is given.", "The remaining notes are on the crystal's structure and ground state.", "In our tests on compounds of Rh, Ir, Pd, Pt or Au with oxygen or a halogen, so narrow a gap in r²SCAN+rVV10 was typically 45 to 65% narrower than HSE06's, which may itself be too wide."]}, "run_times": {"this_property": ["r²SCAN single point, 2 runs (6 atoms): 6 s (64 k-points) and 12 s (288 k-points) on 4 vCPUs (AMD EPYC).", "r²SCAN single point with band energies (6 atoms, 200 k-points, bands at 284 k-points): 7 s on 16 vCPUs (AMD EPYC).", "r²SCAN single point with band energies (6 atoms, 200 k-points, bands at 25 k-points): 10 s on 4 vCPUs (AMD EPYC).", "r²SCAN+SOC single point with band energies (6 atoms, 120 k-points, with a search for the band edges over many further k-points): 11 s on 16 vCPUs (AMD EPYC).", "Together these used 6.7 vCPU-minutes."]}}